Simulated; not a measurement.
{"formula": "VS2", "space_group": "P-3m1", "property": "magnetocrystalline anisotropy and orbital moments", "method": {"name": "r²SCAN with spin–orbit coupling, in the projected form, by second variation, summed by tetrahedra", "program": "dft", "known_error": "On 20 ferromagnetic metals in our tests, given their measured structures and orders, it had the measured easy direction for 16 and the anisotropy constant within a factor of two for 10, but another order can reverse its sign. r²SCAN has no unique form for spins that can tilt. On 60 random magnets with small cells, in the DFT code but with smearing, older PAW data and coarser k-meshes, the spin–orbit part in its multicollinear form, which we trust less, differed from the projected form's by a median of 21%, and had the other sign for 6. In the projected form, second variation came within 10% of self-consistent runs for 56 of the 58 of those that had both."}, "notes": ["The anisotropy is for 0 K, and includes the dipolar energy. We haven't tested the orbital moments against measurements.", "The remaining notes are on the crystal's structure and ground state.", "A real form can lie above another if it is made at high pressure or temperature. DFT can also misrank two forms, as r²SCAN puts rutile above anatase, and hcp Co above bcc.", "r²SCAN+rVV10 can give a metal moments that are too large, or that the real one lacks, and can choose the wrong order."], "caution": "The crystal's structure or ground state is in some doubt; see the notes after the results.", "values": {"anisotropy_constant_MJ_per_m3": -0.33, "anisotropy_energy_meV_per_magnetic_atom": -0.11, "easy_plane_at_right_angles_to": "c", "direction_is_clear_of_the_k_point_error": true, "field_that_turns_it_out_of_the_plane_T": 3.8, "spin_magnetisation_T": 0.22, "orbital_moments_μB": {"spins along c": {"V": -0.014, "S": 0.002}, "spins along a": {"V": -0.018, "S": 0.002}}}, "structure": {"cell": {"a": 3.257, "c": 5.746}, "sites": [["V", "1a", 0, 0, 0], ["S", "2d", "1/3", "2/3", 0.2472]], "relaxed_in": "r²SCAN+rVV10", "starting_structure": "a calculated one from the Materials Project"}, "ground_state": {"method": "r²SCAN+rVV10", "program": "dft", "energy_above_hull_meV_per_atom": 27, "magnetic_order": "ferromagnetic", "kind_of_order_is_decided_in_this_method": false}, "notes_on_the_results": {"notes": ["Spin–orbit coupling is added to the collinear state by second variation. In r²SCAN the spin moments within atomic spheres are V 1.05, S −0.10 μB.", "The spins lie in the plane at right angles to c. Along c they cost 0.110 meV per magnetic atom more, so K = −0.332 MJ/m³, to within about 0.011 from the k-points and how they are summed.", "In meV per magnetic atom, the energy along a less that along c is made of −0.097 from spin–orbit coupling in second variation with smearing, −0.004 from removing the smearing and −0.009 from the dipolar fields between the atoms (without a sample's shape). Half the change in each element's spin–orbit energy is V −0.030, S −0.064. That splits what two elements cause together equally between them, and would add up to the first part if second order were exact.", "Orbital moments are means over a site's atoms, projected on orthogonalised (Löwdin) atomic orbitals, in second variation, and positive where parallel to the atom's spin.", "As a magnet it has no easy axis, and so no magnetic hardness.", "The dipolar part is summed over the spin density of the run without spin–orbit coupling. It leaves out each atom's field on itself, taking an atom to be all the points that lie nearest to it. With touching spheres as the atoms, it would be −0.008 meV per magnetic atom, in place of −0.009.", "In its projected form, r²SCAN sees the spin density only along the direction that is being tested, so a tilt of the spins away from that direction has no exchange field.", "The finest k-mesh has 7,776 points. The directions' energies are summed on it by tetrahedra, which have no smearing but converge more slowly with the k-mesh. The density, the spin and orbital moments and the elements' shares have a Gaussian smearing of 0.1 eV. The PAW data and the cutoff, of 429 eV, are the defaults of the DFT code.", "The remaining notes are on the crystal's structure and ground state.", "Another structure of this formula, one from the Materials Project in space group P6_3/mmc, lies 13 meV per atom below the crystal.", "The magnetic order is undecided, since the lowest states are too close to rank with confidence.", "The V ions lie on a symmetry axis and, by a rough count from the net moment, may have their d level partly filled, and no run started from a Jahn–Teller distortion that alternates from ion to ion. So r²SCAN+rVV10 could have missed a gap that needs such a distortion, or an order of the orbitals or charges.", "The ground state's bands, in r²SCAN+rVV10, touch or overlap only slightly, and that functional can close a real gap."]}, "run_times": {"this_property": ["r²SCAN single point (3 atoms, 972 k-points, spin-polarised): 5 s on 4 vCPUs (Intel Xeon).", "NumPy and SciPy, dipolar sum over the spin density: 1 s on 4 vCPUs (Intel Xeon).", "r²SCAN single point with force-theorem magnetic anisotropy, continued from the converged state (3 atoms, 972 k-points, 7,776-point k-mesh for the non-self-consistent bands, spin-polarised): 25 s on 4 vCPUs (Intel Xeon).", "Together these used 2.1 vCPU-minutes."]}}